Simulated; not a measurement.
{"formula": "Rb3Pr2HoTe6", "space_group": "C2/m", "property": "band gap", "method": {"name": "HSE06, without phonons or spin–orbit coupling", "program": "our DFT code", "known_error": "In our tests on six semiconductors with 4f electrons in the core, HSE06's gap was narrower than the measured one, mostly an edge of absorption, by 0.35 eV on average and by up to 0.6."}, "notes": ["Spin–orbit coupling, which is left out, may narrow this gap.", "In our tests on 257 tellurides, it took 0.2 eV off the gap in the median, and up to 0.6.", "HSE06's band edges were sought on its k-mesh, at points where the ground state's bands lie at or near their edges, and where its own levels pointed to a narrower gap. So a place that symmetry doesn't fix is usually taken from those bands, and is only rough.", "Real 4f levels can lie within the gap, and absorb light below it.", "The gap with spin–orbit coupling isn't calculated, since our PAW files with 4f electrons in the core are only scalar-relativistic.", "Coordinates of k are in the reciprocal axes of the conventional cell.", "The remaining notes are on the crystal's structure and ground state.", "Pr and Ho are calculated as trivalent, with their 4f electrons held in the core, so those moments and levels are left out. Their PAW files are pslibrary's, regenerated with an added f projector that was set by agreement with VASP."], "values": {"band_gap_eV": 1.92, "gap_type": "indirect", "valence_top_at": "Γ", "conduction_bottom_at": "zone-boundary point k = (0, 1, 0)", "least_direct_gap_eV": 2.49, "least_direct_gap_at": "near k = (0, 0.89, 0)", "band_gap_with_spin_orbit_eV": null}, "structure": {"cell": {"a": 7.935, "b": 13.746, "c": 8.851, "beta": 107.41}, "sites": [["Rb", "2a", 0, 0, 0], ["Rb", "4g", 0, 0.3299, 0], ["Pr", "4h", 0, 0.1662, 0.5], ["Ho", "2d", 0, 0.5, 0.5], ["Te", "4i", 0.2466, 0, 0.7075], ["Te", "8j", 0.23, 0.3385, 0.706]], "relaxed_in": "r²SCAN+rVV10", "starting_structure": "a calculated one from the Alexandria database"}, "ground_state": {"method": "r²SCAN+rVV10", "program": "our DFT code", "energy_above_hull_meV_per_atom": 4, "band_gap_eV": 1.55, "magnetic_order_without_4f_moments": "none"}, "run_times": {"this_property": ["Our DFT code, HSE06 single point with band energies (12 atoms, 3×3×3 k-mesh, bands at 8 k-points): 5.3 min on 16 vCPUs (Intel Xeon)."]}}